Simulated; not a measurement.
{"formula": "KTl2AgF8", "space_group": "Pmmm", "property": "effective masses", "method": {"name": "r²SCAN without spin–orbit coupling or phonons, as the bare bands' conductivity masses, averaged over each edge's carriers at 300 K", "program": "The DFT code and BoltzTraP2 26.3.1"}, "notes": ["A carrier's mass is the harmonic mean over directions.", "The distance to the next band is the least at one k-point, among the states within 0.1 eV of the edge.", "Spin–orbit coupling on its heavy atoms can change the masses markedly.", "Values are capped at 50 mₑ. A heavier mass is only rough, and the interpolation's noise can make it far too light.", "Coordinates of k are in the reciprocal axes of the conventional cell.", "The remaining notes are on the crystal's structure and ground state.", "r²SCAN puts Cu's and Ag's filled d levels too high, so such a compound's gap is typically 1 to 2 eV too narrow, and can close.", "With spin–orbit coupling a gap in r²SCAN is usually too narrow, so it needn't be nearer the real one than the gap without."], "caution": "Some of these results are doubtful; see the notes after them.", "values": {"electron_mass_mₑ": 0.51, "electron_masses_by_direction_mₑ": {"along a": 0.44, "along c": 0.44, "along b": 0.75}, "electron_density_of_states_mass_mₑ": 0.52, "effective_density_of_conduction_states_at_300_K_per_cm3": 9.3e+18, "conduction_bottom_at": "Γ", "distance_to_the_next_conduction_band_eV": 2.09, "hole_mass_mₑ": 11, "hole_masses_by_direction_mₑ": {"along b": 4.2, "along a": "over 50", "along c": "over 50"}, "hole_density_of_states_mass_mₑ": 23, "effective_density_of_valence_states_at_300_K_per_cm3": 2.8e+21, "valence_top_at": "zone-boundary point k = (0.5, 0, 0.5)", "distance_to_the_next_valence_band_eV": 0.0}, "structure": {"cell": {"a": 3.806, "b": 6.03, "c": 7.589}, "sites": [["K", "1a", 0, 0, 0], ["Tl", "2t", 0.5, 0.5, 0.252], ["Ag", "1c", 0, 0, 0.5], ["F", "2o", 0.5, 0.2921, 0], ["F", "2p", 0.5, 0.2839, 0.5], ["F", "4u", 0, 0.2882, 0.2559]], "relaxed_in": "r²SCAN", "starting_structure": "a calculated one from the Alexandria database"}, "ground_state": {"method": "r²SCAN", "program": "dft", "energy_above_hull_meV_per_atom": 38, "magnetic_order": "none"}, "notes_on_the_results": {"notes": ["The valence band comes within 0.02 eV of its top at Γ too.", "Holes, whose edge lies at the zone-boundary point k = (0.5, 0, 0.5): 4.16 mₑ along b, 54 along a and 300 along c, with a harmonic mean of 11.4. Their band comes within 0.02 eV of that edge at Γ, where the gap counts as direct. Their density-of-states mass, with all bands and valleys, is 23.0 mₑ. At the edge's own wavevector, the next band lies 0.10 eV lower. Among the states within 0.1 eV of the edge, that vertical distance falls to zero.", "The gap of these bands, 0.44 eV, is well under HSE06's with spin–orbit coupling, 1.65, so their edges may be other states than the real ones, or have other shapes.", "The remaining notes are on the crystal's structure and ground state.", "The crystal's relaxation began in space group P-1 with 12 atoms in the primitive cell, and ended within 0.03 Å of the higher symmetry of space group Pmmm."], "on_the_method": {"known_error": "We have no test on bands as narrow as its holes', whose masses depend strongly on the functional, and whose real carriers often hop as small polarons."}}, "run_times": {"this_property": ["r²SCAN single point with band energies, 5 runs (12 atoms, 120 k-points): from 7 s (bands at 320 k-points) to 22 s (bands at 301 k-points) on 16 vCPUs, summing to 59 s.", "BoltzTraP2, band interpolation and Boltzmann transport (12 atoms, 5 bands, 669 irreducible k-points): 9 s on 4 vCPUs (Intel Xeon).", "Together these used 16 vCPU-minutes."]}}